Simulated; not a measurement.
{"formula": "Li2Nb4O11", "space_group": "C2/m", "property": "Bader charges", "method": {"name": "r²SCAN+rVV10, with Bader's analysis of the density", "program": "our DFT code", "known_error": "In our tests on over 100 crystals, our DFT code's and VASP's mean charges of an element differed by 0.01 e in the median, and by about 0.3 e at most, in perchlorates, where our DFT code's match a calculation with all the electrons."}, "notes": ["Sites are numbered by element in the order of the structure's list, and are given only where an element's atoms differ by 0.05 e or more.", "A Bader charge is not an oxidation state: in a salt it's usually smaller, and in an alloy it also counts how the atoms share the space.", "Our own script averages the atoms' charges, and gives any maximum of the density on a bond between two like atoms of a non-metal or metalloid to those atoms.", "The remaining notes are on the crystal's structure and ground state.", "In a wide-gap oxide of Ti, V, Nb, Ta, Mo or W, the gap in r²SCAN+rVV10 is typically 0 to 15% below the measured edge of absorption, by our tests."], "values": {"mean_charges_e": {"Li": 0.93, "Nb": 2.8, "O": -1.19}, "charges_of_unlike_sites_e": {"Nb1": 2.84, "Nb2": 2.77, "O1": -1.18, "O2": -1.29, "O3": -1.15, "O4": -1.14, "O5": -1.25, "O6": -1.12}, "mean_basin_volumes_Å3": {"Li": 3.9, "Nb": 9.8, "O": 16.3}}, "structure": {"cell": {"a": 15.496, "b": 3.727, "c": 11.072, "beta": 133.59}, "sites": [["Li", "4i", 0.1476, 0, 0.8539], ["Nb", "4i", 0.1709, 0, 0.1832], ["Nb", "4i", 0.3867, 0, 0.6141], ["O", "2a", 0, 0, 0], ["O", "4i", 0.1585, 0, 0.3914], ["O", "4i", 0.2179, 0, 0.0765], ["O", "4i", 0.3433, 0, 0.4117], ["O", "4i", 0.3391, 0, 0.7653], ["O", "4i", 0.4564, 0, 0.2345]], "relaxed_in": "r²SCAN+rVV10", "starting_structure": "a calculated one from the Alexandria database"}, "ground_state": {"method": "r²SCAN+rVV10", "program": "our DFT code", "energy_above_hull_meV_per_atom": 100, "magnetic_order": "none"}, "notes_on_the_results": {"notes": ["The basins leave out 3% of the cell, where the density is under 0.001 electrons per bohr³.", "The remaining notes are on the crystal's structure and ground state.", "Another structure of this formula, one from the Materials Project in space group C2/c, lies 45 meV per atom below the crystal."]}, "run_times": {"this_property": ["Our DFT code, r²SCAN+rVV10 single point with Bader charges (17 atoms, 160 k-points): 12 s on 16 vCPUs (AMD EPYC)."]}}